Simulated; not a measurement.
{"formula": "TaAu3", "space_group": "Pmmn", "property": "optical response and colour of a metal", "method": {"name": "r²SCAN", "program": "dft", "known_error": "In our tests on 21 metals, its reflectance near 633 nm missed the measured one by 4 percentage points in the median, but by 19 to 28 in copper, TiN and AuAl₂, and in an earlier test by 38 in VN."}, "notes": ["The spectrum is that of independent particles, without local fields or spin–orbit coupling. The free electrons' damping isn't calculated, but taken as 0.1 eV. The transitions between bands are smeared by 0.1 eV, and their lifetimes, which would smooth peaks and dips, are left out.", "A reflectance is a flat surface's at normal incidence, and the colour is that of its mirror reflection in daylight. They and ε are means over polarisations. The film is free-standing and has that mean ε, and the sunlight is AM1.5G. The sphere is far smaller than the wavelength, and a value for a range is a mean over photon energy.", "r²SCAN puts the filled d bands of Au too high, so any transitions from them begin too low, in a true metal by some tenths of an eV.", "The lowest plasmon is taken as the first energy at which ε₁ rises through zero with an ε₂ under 2, or under 5 if that zero is sharp. The strongest peak of energy loss can lie far higher. Over 8 eV ε₁ often grazes zero, so the plasmon can be many eV wide, and another zero could have counted. Its energy hasn't been tested against measurement."], "caution": "The crystal's structure or ground state is in some doubt; see the notes after the results.", "values": {"unscreened_plasma_energy_of_free_electrons_eV": 3.29, "least_unscreened_plasma_energy_over_polarisations_eV": 2.68, "polarisation_of_plasmon_and_onset": "along b", "lowest_plasmon_eV": 12.46, "interband_onset_eV": null, "reflectance_percent": {"450 nm": 44, "550 nm": 50, "633 nm": 52, "650 nm": 53}, "permittivity_at_633_nm": {"ε1": 2.8, "ε2": 21}, "interband_ε2": {"0.5 eV": 25, "0.75 eV": 37, "1 eV": 35, "1.25 eV": 35, "1.5 eV": 26, "2 eV": 20, "3 eV": 14, "5 eV": 13}, "colour_CIELAB": {"L*": 76, "a*": 0, "b*": 5, "C*": 5}, "sunlight_absorbed_by_an_opaque_piece_percent": 46, "daylight_through_a_10_nm_film_percent": 24, "width_of_hyperbolic_range_eV": 0.0, "absorption_of_a_small_sphere_in_water_um2_per_um3": {"400 to 700 nm": 14, "700 to 1350 nm": 4.4}, "mean_interband_ε2_from_800_to_2500_nm": 33}, "structure": {"origin_choice": 2, "cell": {"a": 4.719, "b": 6.083, "c": 4.804}, "sites": [["Ta", "2a", 0.25, 0.25, 0.1756], ["Au", "2b", 0.25, 0.75, 0.1521], ["Au", "4e", 0.25, 0.0017, 0.6696]], "relaxed_in": "r²SCAN", "starting_structure": "a calculated one from the Alexandria database"}, "ground_state": {"method": "r²SCAN", "program": "dft", "energy_above_hull_meV_per_atom": 60, "magnetic_order": "none"}, "notes_on_the_results": {"notes": ["The free electrons' plasma energy is 3.29 eV (3.1 along a, 3.9 along b and 2.7 along c). The plasmon is given for light polarised along b, where the crystal conducts best. That polarisation's ε₁ first rises through zero at 0.49 eV, but with an ε₂ of 47 that is too damped to count as a plasmon. The lowest zero that is sharp, or has little loss, is the plasmon at 12.46 eV.", "Up to 8 eV, the mean ε₂ of the transitions between bands has local peaks of 36 at 1.1 eV and 18 at 4.4 eV. For light polarised along b, the ε₂ of the transitions between bands is already over 1 at 0.3 eV, the lowest energy that is looked at, so no onset is given. A clear window, in which it stays under 1 just above the plasmon, is looked for only where the plasmon lies under 5 eV.", "At 633 nm, by axis, ε is 8.3 + 19i along a, 0.30 + 15i along b and −0.23 + 28i along c. Depending on the polarisation, it reflects 49% along a, 49% along b and 59% along c, a contrast of 10 points.", "The absorption of a small sphere of it in water has no strong, clear peak between 0.5 and 5 eV, but rises to 43 μm² per μm³ by 5 eV. The sphere's plasmon needs ε₁ near −3.5 and a small ε₂.", "From 1.00 eV to 2.04 eV, ε₁ is negative for one polarisation and positive for another, and that is the widest of several such stretches. But to count as hyperbolic it has to be larger in size than ε₂ in both, and no such range is 0.05 eV wide. Within that stretch it comes nearest at 1.54 eV, where ε is 7.5 + 20i along a, −7.8 + 21i along b and 12 + 36i along c.", "The remaining notes are on the crystal's structure and ground state.", "Another structure of this formula, one from Alexandria in space group P4/mmm, lies 58 meV per atom below the crystal."]}, "run_times": {"this_property": ["r²SCAN single point with independent-particle optics (8 atoms, 480 k-points, 240-point k-mesh for the optics, 124 bands, k·p interpolation between the k-points): 3.0 min on 4 vCPUs (Intel Xeon)."]}}